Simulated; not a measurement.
{"formula": "CePt4In", "space_group": "F-43m", "property": "relaxed structure and formation energy", "method": {"name": "r²SCAN", "program": "our DFT code", "known_error": "On alloys and other crystals with few anions or none in our tests, it missed measured formation enthalpies by 0.05 eV per atom and volumes by 1.5% on average."}, "notes": ["A learned potential took the relaxation's first steps, and DFT finished it. No distortion of lower symmetry was looked for, except any that an order of spins or orbitals brings, so the crystal may be unstable against one.", "The values with spin–orbit coupling rest on a further run, with no atom moved. All the others leave it out. In our tests on six compounds, our DFT code and VASP differed by 0.01 eV per atom on average in the coupling's effect on the formation energy.", "The hull is built from a list of measured and predicted phases of these elements, in the same method. Most of those were relaxed by a learned potential and then loosely by DFT, which in a few left the potential's cell as it was.", "In our tests the cohesive energies of 22 transition metals missed by 0.4 eV per atom on average, and a compound carries its elements' errors in proportion.", "The states at the Fermi level are averaged over about 0.1 eV.", "The formation energy is relative to fcc Ce, fcc Pt and tetragonal In.", "Our list of phases has no other structure of this formula, so none was compared.", "r²SCAN leaves the 4f electron of trivalent Ce at the Fermi level, which can make an insulator a metal. A partly filled 4f shell has several states in r²SCAN, and a calculation can end in one that is up to 0.1 eV per atom above the lowest."], "caution": "Some of these results are doubtful; see the notes after them.", "values": {"formation_energy_eV_per_atom": -0.875, "energy_above_hull_meV_per_atom": 7, "cohesive_energy_eV_per_atom": 5.72, "band_gap_eV": 0.0, "states_at_fermi_level_per_eV_per_atom": 0.81, "unenhanced_sommerfeld_coefficient_mJ_per_K2_per_mol_of_atoms": 1.9, "density_g_per_cm3": 15.53, "volume_Å3_per_atom": 18.45, "magnetic_order": "none", "kind_of_order_is_decided_in_this_method": false, "list_of_orders": [{"order": "spins opposed in 2/3 of the Ce–Ce pairs at 5.39 Å (0.8 μB on Ce)", "energy_meV_per_magnetic_atom": -82}, {"order": "parallel spins (0.2 μB on Ce)", "energy_meV_per_magnetic_atom": -1.2}, {"order": "spins opposed in half of the Ce–Ce pairs at 5.39 Å (0.4 μB on Ce)", "energy_meV_per_magnetic_atom": -1.1}, {"order": "no moments", "energy_meV_per_magnetic_atom": 0}], "formation_energy_with_spin_orbit_eV_per_atom": -0.852, "band_gap_with_spin_orbit_eV": 0.0, "states_at_fermi_level_with_spin_orbit_per_eV_per_atom": 0.85, "dimensions_of_bonding": 3, "is_polar": false, "nearest_neighbours_Å": {"Pt–Pt": 2.68, "Ce–Pt": 3.16, "Pt–In": 3.16}, "neighbours": {"Ce": "12 Pt at 3.16 Å and 4 In at 3.30 Å", "Pt": "6 Pt (3 at 2.68 and 3 at 2.71 Å), 3 In at 3.16 Å and 3 Ce at 3.16 Å [icosahedron]", "In": "12 Pt at 3.16 Å and 4 Ce at 3.30 Å"}, "lowest_mixture_of_other_formulas": [{"formula": "CePt3", "space_group": "Pm-3m", "share_of_atoms": 0.667, "formation_energy_eV_per_atom": -1.011, "structure_is_from": "the Materials Project"}, {"formula": "PtIn", "space_group": "P6_3/mmc", "share_of_atoms": 0.333, "formation_energy_eV_per_atom": -0.626, "structure_is_from": "OQMD"}], "energy_above_that_mixture_meV_per_atom": 7}, "measured": ["Measured: Sommerfeld coefficient 416.7 mJ/(K²·mol of atoms).", "Measured: Sommerfeld coefficient 416.7 mJ/(K²·mol of atoms) (cubic, heavy fermion, C/T extrapolated to 0 K, heat capacity).", "Measured: Sommerfeld coefficient 416.7 mJ/(K²·mol of atoms) (extrapolated to 0 K).", "Measured: band gap 0 eV (cubic, a metal, no gap)."], "structure": {"cell": {"a": 7.621}, "sites": [["Ce", "4a", 0, 0, 0], ["Pt", "16e", 0.6244, 0.6244, 0.6244], ["In", "4c", 0.25, 0.25, 0.25]], "relaxed_in": "r²SCAN", "before_relaxation": {"source": "a calculated one from the Materials Project", "space_group": "F-43m", "cell": {"a": 7.627}, "sites": [["Ce", "4a", 0, 0, 0], ["Pt", "16e", 0.6244, 0.6244, 0.6244], ["In", "4c", 0.25, 0.25, 0.25]]}}, "notes_on_the_results": {"notes": ["The relaxed crystal is itself among the listed phases, one from the Materials Project, and the Materials Project or the COD lists a sample in its space group.", "A rougher run with a net moment of 1 μB held in the primitive cell lay 13.4 meV per atom lower, so a state with moments probably lies lower. In the run that had moments, the largest on an atom was 0.85 μB.", "This is the lowest state found from five collinear starts. The list's distances and energies, per Ce, are from rougher runs with fewer k-points, on the structure relaxed from parallel spins. With the two compared states relaxed and with the full k-points, the lowest of them loses its moments."]}, "run_times": {"relaxation_and_ground_state": ["Our DFT code, r²SCAN single point, 9 runs: from 15 s (6 atoms, 432 k-points, light settings) to 84 s (12 atoms, 216 k-points, spin-polarised, light settings) on 4 vCPUs (AMD EPYC), summing to 6.7 min.", "Our DFT code, r²SCAN single point, 3 runs (12 atoms, spin-polarised): from 2.5 min (256 k-points, light settings) to 3.3 min (392 k-points) on 16 vCPUs (AMD EPYC), summing to 8.8 min.", "Our DFT code, r²SCAN relaxation (6 atoms, 7×7×7 k-mesh, 4 steps): 40 s on 4 vCPUs (AMD EPYC).", "Our DFT code, r²SCAN relaxation, 2 runs (12 atoms, 245 k-points, spin-polarised, 2 steps): 2.1 to 2.8 min each on 16 vCPUs (AMD EPYC).", "Our DFT code, r²SCAN relaxation, with its SCF unconverged, 2 runs (12 atoms, 245 k-points, spin-polarised): 79 to 85 s each on 16 vCPUs (AMD EPYC).", "Our DFT code, r²SCAN single point with band energies (6 atoms, 432 k-points, bands at 72 k-points): 35 s on 4 vCPUs (AMD EPYC).", "Our DFT code, r²SCAN single point with density of states (6 atoms, 6×6×6 k-mesh, 12×12×12 k-mesh for the density of states): 22 s on 4 vCPUs (AMD EPYC).", "Our DFT code, r²SCAN+SOC single point with density of states (6 atoms, 6×6×6 k-mesh, 12×12×12 k-mesh for the density of states): 34 s on 16 vCPUs (AMD EPYC).", "Together these used 5.1 vCPU-hours."]}}